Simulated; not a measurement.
{"material": "amorphous SiO₂/largely crystalline HfO₂ with an oxide layer of 50% P and 50% W", "family": "dipole layers between amorphous silica and largely crystalline hafnia", "design": {"dopant": "W", "codopant": "P", "share": 50}, "added_cations_1e14_per_cm2": {"P": 3.63, "W": 3.63}, "method": "Learned potentials made this structure. NEP89 quenched the two films, and PET-MAD relaxed them, and then, with every mass set to 25 u, melted the middle of the stack at 5000 K, held it at 3200 K for 4.5 ps, cooled it to 1400 K in 9 ps and then to 100 K, and relaxed it. r²SCAN at 500 eV (PAW, Γ point, dipole correction) then relaxed it for up to 12 steps, towards 0.12 eV/Å. Atoms tagged 0 stayed where the potentials put them, and those tagged 2 moved as one body. The undoped stacks' and crystalline oxides' values were calculated beforehand in the DFT code, with the same PAW files. A threshold shift is the vacuum step of a blank, which is the same stack with a layer of HfO₂, less this stack's. In trials with P alone, no chain of bonds joined the silica to the hafnia in 3 of 16 cells. The shift of such a cell is that of two separate faces with the oxide between them, and not of a bonded gate stack.", "check_against_measurements": "This method missed its check: for six elements, differences between mean shifts were 0.32 V off, where 0.25 was allowed and predicting no change gives 0.44. That supports a large change's direction, and not its size. The other quantities are unchecked. No measured shift was compared for P. No measured shift was compared for W.", "limits": "There is no silicon channel, gate metal or fixed charge, and the layer was put at the interface by hand. The potentials have no explicit long-range electrostatics. PET-MAD's energies favour large dipoles more than r²SCAN's do, so it probably exaggerates differences between layers. The slab's free faces can set its gap. The melt's height is fixed by an assumed volume for each oxide, which the added thickness mostly repeats.", "note": "This is one small glass. Its step scatters from glass to glass by 0.6 to 1.2 V, depending on the layer, so only the mean of many is a prediction. A state's shares are as the DFT code divides it among the atoms, and another division would give other shares.", "zero_of_the_shifts": "The blank only adds HfO₂ to HfO₂, which should shift nothing, yet its vacuum step lies 0.26 ± 0.05 V from that of the stack with no layer, for an unknown cause. So the zero of these shifts is unsure by about that much, and those from the blank were mostly more negative than the measured ones.", "threshold_shift_of_all_cells_V": {"mean": -0.335, "standard_error": 0.097, "cells": 124, "mean_from_the_stack_with_no_layer": -0.058}, "r2SCAN": {"vacuum_step_hafnia_less_silica_eV": -1.692, "slab_gap_eV": 2.49, "highest_filled_state_shares": {"Si": 0.02, "O": 0.94, "Hf": 0.0, "P": 0.04, "W": 0.0}, "lowest_empty_state_shares": {"Si": 0.0, "O": 0.4, "Hf": 0.03, "P": 0.01, "W": 0.56}, "threshold_shift_V": 0.445, "largest_force_left_eV_per_angstrom": 0.078, "dopants": {"P": {"effective_coordination_number": 3.85, "oxygen_bond_angstrom": 1.536, "share_of_its_oxygens_on_Si": 0.47, "share_of_its_oxygens_on_Hf": 0.07}, "W": {"effective_coordination_number": 4.97, "oxygen_bond_angstrom": 1.86, "share_of_its_oxygens_on_Si": 0.0, "share_of_its_oxygens_on_Hf": 0.58}}, "Si_O_Si_bridges": 45, "oxygens_on_one_Si": 7, "O_O_bonds": 0}, "structure_from_the_learned_potentials": {"cell_angstrom": [10.5, 10.5, 30.0], "elements": "Si O O O O O O Si O Si O O Si O Si Si O O O O O O O Si O Si Si Si O Si O O Si O Si O O O Si Si O O O O O O Si Si O O O O O O Si Si O O O O O Si Si O O O O Si O Si O Si Hf O O Hf O O Hf Hf Hf O O Hf O O Hf O O O O O O Hf Hf O O Hf O O O O O O O O Hf O O Hf O O Hf Hf O O Hf O O O O O O Hf O Hf O O O Hf O O O Hf Hf Hf Hf O O O O O Hf Hf O O O O P O O O O O O W W P W O O O O O P P O O O O O O O W", "tags": "111010101010111010011001010101100011111010010110000111001101001101000001211112221112221121212212111211121112221221221211222121111212212121212222111111111111111111111111111111", "positions_angstrom": [[6.954, 4.321, 11.809], [2.482, 10.239, 11.342], [0.166, 6.264, 13.432], [4.388, 4.452, 5.888], [0.579, 8.093, 11.712], [7.135, 4.186, 5.821], [2.81, 2.094, 12.888], [8.097, 5.47, 6.197], [6.604, 2.754, 12.035], [2.338, 1.19, 5.632], [6.262, 1.534, 9.596], [5.652, 2.505, 7.266], [5.594, 7.396, 9.491], [7.062, 6.707, 9.544], [9.887, 5.165, 12.479], [0.326, 8.301, 8.258], [8.328, 8.271, 11.625], [5.387, 7.601, 7.866], [7.51, 8.94, 6.799], [7.306, 0.198, 11.535], [2.848, 6.653, 12.466], [2.685, 3.723, 7.6], [7.8, 0.941, 7.39], [1.914, 3.252, 12.118], [9.202, 10.196, 5.244], [6.271, 1.41, 11.213], [0.176, 9.542, 5.575], [1.351, 7.282, 12.922], [9.549, 5.746, 5.496], [3.373, 0.632, 12.371], [9.74, 5.995, 11.053], [5.148, 8.707, 5.604], [6.307, 1.23, 8.037], [0.181, 9.492, 7.189], [1.915, 10.396, 9.835], [5.504, 5.18, 12.066], [9.725, 8.092, 9.407], [4.365, 6.553, 10.229], [7.326, 5.241, 8.924], [5.132, 10.328, 5.86], [8.312, 4.697, 12.702], [1.743, 5.409, 5.66], [5.978, 4.854, 8.102], [3.012, 4.315, 11.467], [0.517, 6.892, 7.467], [2.889, 1.244, 9.396], [3.956, 5.685, 11.592], [0.481, 6.482, 5.893], [0.49, 7.967, 5.108], [2.345, 2.781, 5.175], [3.814, 0.568, 5.315], [5.903, 8.72, 10.415], [1.706, 8.961, 9.065], [0.558, 4.013, 12.613], [2.765, 4.144, 6.03], [6.256, 7.944, 6.535], [7.407, 4.349, 10.245], [3.764, 9.948, 13.512], [8.501, 5.274, 7.772], [4.804, 0.938, 11.696], [6.557, 0.323, 5.197], [7.849, 10.387, 6.128], [6.957, 9.132, 11.602], [0.355, 0.475, 9.755], [1.267, 0.123, 5.003], [1.173, 2.229, 11.116], [5.297, 0.058, 7.486], [2.272, 2.344, 8.346], [1.971, 1.234, 7.216], [5.749, 4.013, 6.712], [7.004, 6.656, 5.917], [9.688, 7.631, 10.966], [10.021, 2.2, 24.562], [4.6, 7.51, 21.229], [7.152, 3.931, 20.91], [0.403, 5.781, 20.906], [8.315, 8.014, 17.22], [3.623, 3.948, 24.988], [2.181, 7.447, 23.467], [4.772, 5.697, 24.555], [3.262, 3.938, 19.732], [8.737, 0.154, 17.213], [5.596, 2.28, 16.23], [10.019, 5.699, 24.57], [6.021, 5.698, 22.97], [6.063, 0.447, 24.936], [0.406, 2.302, 20.865], [9.189, 2.312, 19.274], [8.871, 7.45, 24.997], [4.748, 8.061, 14.872], [8.875, 0.456, 24.997], [1.916, 0.514, 21.358], [8.872, 3.948, 24.992], [4.77, 9.194, 24.56], [0.642, 9.135, 20.807], [0.771, 9.192, 22.985], [9.948, 0.387, 20.868], [8.441, 4.172, 19.272], [9.989, 7.521, 20.789], [0.814, 3.95, 24.935], [7.101, 7.396, 21.456], [5.857, 6.771, 16.797], [6.932, 4.07, 17.96], [3.299, 9.196, 23.173], [1.956, 7.402, 21.313], [6.989, 6.879, 14.489], [3.241, 7.354, 19.637], [8.55, 2.2, 23.173], [0.815, 0.449, 24.935], [7.436, 7.449, 23.463], [1.772, 2.223, 19.392], [3.623, 7.447, 24.987], [10.022, 9.198, 24.572], [5.81, 5.774, 20.919], [8.549, 9.201, 23.186], [3.295, 5.698, 23.172], [8.537, 0.38, 19.401], [0.778, 2.198, 22.979], [1.835, 5.619, 19.442], [4.414, 5.673, 19.473], [0.769, 5.702, 22.983], [3.302, 2.196, 23.178], [6.064, 3.954, 24.935], [5.773, 2.158, 20.876], [3.624, 0.445, 24.991], [5.94, 9.053, 20.917], [7.453, 9.093, 19.437], [0.749, 2.787, 8.852], [4.679, 0.224, 20.874], [7.437, 0.45, 23.469], [1.874, 3.909, 21.353], [8.548, 5.7, 23.182], [6.063, 7.444, 24.931], [5.307, 4.182, 16.811], [7.434, 3.95, 23.463], [3.064, 0.615, 19.67], [4.77, 2.197, 24.568], [7.07, 6.353, 19.175], [6.024, 2.204, 22.985], [4.013, 0.356, 17.679], [0.813, 7.45, 24.945], [6.024, 9.193, 22.978], [2.185, 3.947, 23.462], [2.186, 0.446, 23.464], [1.533, 8.303, 14.205], [6.57, 1.119, 18.574], [1.054, 9.776, 16.266], [6.294, 9.442, 17.043], [5.722, 6.75, 15.197], [1.208, 4.863, 16.423], [4.349, 2.238, 19.499], [4.933, 5.43, 15.12], [9.202, 2.354, 10.35], [0.977, 0.254, 13.853], [3.668, 3.993, 17.698], [9.789, 9.214, 16.96], [1.027, 6.063, 17.605], [0.074, 2.002, 10.042], [5.635, 0.629, 17.079], [0.067, 7.389, 16.87], [7.237, 0.584, 21.182], [5.108, 8.335, 18.993], [6.074, 8.998, 13.013], [10.212, 9.442, 18.773], [5.093, 9.424, 14.119], [0.738, 9.587, 14.699], [9.726, 9.177, 14.971], [2.579, 7.039, 17.651], [4.686, 3.935, 21.259], [9.981, 5.42, 18.745], [9.812, 4.076, 21.002], [5.59, 0.027, 15.01], [2.287, 9.221, 19.495], [6.741, 7.825, 18.16]]}, "structure_after_r2SCAN": {"cell_angstrom": [10.5, 10.5, 30.0], "elements": "Si O O O O O O Si O Si O O Si O Si Si O O O O O O O Si O Si Si Si O Si O O Si O Si O O O Si Si O O O O O O Si Si O O O O O O Si Si O O O O O Si Si O O O O Si O Si O Si Hf O O Hf O O Hf Hf Hf O O Hf O O Hf O O O O O O Hf Hf O O Hf O O O O O O O O Hf O O Hf O O Hf Hf O O Hf O O O O O O Hf O Hf O O O Hf O O O Hf Hf Hf Hf O O O O O Hf Hf O O O O P O O O O O O W W P W O O O O O P P O O O O O O O W", "tags": "111010101010111010011001010101100011111010010110000111001101001101000001211112221112221121212212111211121112221221221211222121111212212121212222111111111111111111111111111111", "positions_angstrom": [[7.012, 4.255, 11.758], [2.611, 10.154, 11.3], [0.242, 6.248, 13.379], [4.388, 4.452, 5.888], [0.665, 8.037, 11.635], [7.135, 4.186, 5.821], [2.932, 2.176, 12.883], [8.097, 5.47, 6.197], [6.606, 2.717, 12.018], [2.338, 1.19, 5.632], [6.181, 1.508, 9.603], [5.652, 2.505, 7.266], [5.636, 7.388, 9.464], [7.087, 6.672, 9.551], [9.949, 5.145, 12.417], [0.326, 8.301, 8.258], [8.411, 8.296, 11.578], [5.387, 7.601, 7.866], [7.51, 8.94, 6.799], [7.321, 0.215, 11.485], [2.918, 6.51, 12.356], [2.685, 3.723, 7.6], [7.8, 0.941, 7.39], [2.019, 3.23, 12.042], [9.202, 10.196, 5.244], [6.19, 1.365, 11.229], [0.176, 9.542, 5.575], [1.465, 7.179, 12.787], [9.549, 5.746, 5.496], [3.287, 0.552, 12.524], [9.765, 5.986, 11.012], [5.148, 8.707, 5.604], [6.307, 1.23, 8.037], [0.181, 9.492, 7.189], [1.994, 10.362, 9.825], [5.571, 5.136, 11.983], [9.72, 8.095, 9.385], [4.418, 6.53, 10.17], [7.338, 5.214, 8.917], [5.132, 10.328, 5.86], [8.386, 4.628, 12.659], [1.743, 5.409, 5.66], [5.978, 4.854, 8.102], [3.089, 4.241, 11.273], [0.517, 6.892, 7.467], [2.917, 1.24, 9.376], [4.032, 5.595, 11.474], [0.481, 6.482, 5.893], [0.49, 7.967, 5.108], [2.345, 2.781, 5.175], [3.814, 0.568, 5.315], [5.978, 8.738, 10.318], [1.733, 8.934, 9.038], [0.665, 4.041, 12.498], [2.765, 4.144, 6.03], [6.256, 7.944, 6.535], [7.474, 4.285, 10.202], [3.968, 9.868, 13.624], [8.501, 5.274, 7.772], [4.78, 0.869, 11.815], [6.557, 0.323, 5.197], [7.849, 10.387, 6.128], [7.04, 9.143, 11.491], [0.416, 0.425, 9.766], [1.267, 0.123, 5.003], [1.218, 2.12, 11.179], [5.297, 0.058, 7.486], [2.272, 2.344, 8.346], [1.971, 1.234, 7.216], [5.749, 4.013, 6.712], [7.004, 6.656, 5.917], [9.738, 7.618, 10.93], [10.783, 2.279, 24.321], [5.349, 7.593, 20.988], [7.92, 4.01, 20.678], [1.181, 5.845, 20.668], [9.032, 8.06, 16.959], [4.385, 4.028, 24.747], [2.943, 7.527, 23.226], [5.534, 5.776, 24.314], [4.024, 4.02, 19.483], [9.451, 0.24, 17.016], [6.412, 2.297, 15.989], [10.781, 5.779, 24.329], [6.783, 5.777, 22.729], [6.825, 0.526, 24.695], [1.161, 2.37, 20.621], [9.929, 2.378, 19.045], [9.633, 7.53, 24.756], [5.183, 8.041, 14.896], [9.637, 0.535, 24.755], [2.666, 0.604, 21.124], [9.634, 4.027, 24.751], [5.532, 9.274, 24.319], [1.398, 9.203, 20.578], [1.533, 9.272, 22.744], [10.706, 0.448, 20.622], [9.194, 4.243, 19.033], [10.76, 7.586, 20.533], [1.576, 4.03, 24.694], [7.854, 7.484, 21.214], [6.558, 6.766, 16.622], [7.67, 4.106, 17.763], [4.061, 9.275, 22.932], [2.717, 7.461, 21.071], [7.499, 7.074, 14.278], [3.982, 7.429, 19.383], [9.312, 2.28, 22.932], [1.577, 0.529, 24.694], [8.198, 7.529, 23.222], [2.51, 2.29, 19.146], [4.385, 7.527, 24.746], [10.784, 9.278, 24.331], [6.567, 5.856, 20.677], [9.311, 9.281, 22.945], [4.057, 5.777, 22.93], [9.255, 0.466, 19.197], [1.54, 2.278, 22.738], [2.58, 5.688, 19.174], [5.155, 5.757, 19.247], [1.531, 5.782, 22.742], [4.064, 2.276, 22.937], [6.826, 4.034, 24.694], [6.524, 2.24, 20.637], [4.386, 0.525, 24.75], [6.678, 9.123, 20.686], [8.181, 9.156, 19.185], [0.779, 2.777, 8.922], [5.436, 0.3, 20.647], [8.199, 0.53, 23.227], [2.634, 3.995, 21.107], [9.31, 5.78, 22.941], [6.825, 7.523, 24.69], [6.086, 4.206, 16.556], [8.196, 4.03, 23.222], [3.817, 0.692, 19.444], [5.532, 2.277, 24.326], [7.814, 6.43, 18.943], [6.786, 2.283, 22.744], [4.723, 0.427, 17.475], [1.575, 7.529, 24.704], [6.786, 9.273, 22.737], [2.947, 4.027, 23.221], [2.948, 0.526, 23.223], [1.876, 8.221, 13.995], [7.27, 1.137, 18.358], [1.721, 9.827, 15.976], [7.032, 9.479, 16.768], [6.282, 6.822, 15.038], [1.958, 4.956, 16.145], [5.084, 2.307, 19.292], [5.583, 5.46, 14.929], [9.25, 2.277, 10.402], [1.694, 0.202, 13.555], [4.47, 4.03, 17.466], [10.464, 9.279, 16.766], [1.75, 6.142, 17.338], [0.123, 1.936, 10.089], [6.342, 0.662, 16.843], [0.793, 7.471, 16.59], [8.001, 0.663, 20.949], [5.835, 8.415, 18.752], [6.176, 8.903, 12.872], [10.936, 9.475, 18.538], [5.36, 9.4, 14.058], [1.308, 9.59, 14.469], [10.287, 9.41, 14.74], [3.302, 7.124, 17.408], [5.449, 4.018, 21.012], [10.735, 5.485, 18.466], [10.577, 4.156, 20.75], [5.979, 0.021, 14.849], [3.029, 9.3, 19.271], [7.453, 7.894, 17.922]]}, "run_times": ["melt and quench of 2 cells with the learned potential PET-MAD, 64 runs (174 atoms): 2,220 to 6,675 s each on 4 vCPUs (AMD EPYC, Intel Xeon).", "r²SCAN relaxation, 128 runs (174 atoms): 137 to 687 s each on 16 vCPUs (AMD EPYC, Intel Xeon).", "HSE06 single point, 4 runs (174 atoms): 412 to 804 s each on 16 vCPUs (AMD EPYC, Intel Xeon)."]}